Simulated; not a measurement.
{"formula": "C20H24N8O6S6", "space_group": "P-1", "property": "spin–orbit splittings at the band edges", "method": {"name": "r²SCAN with spin–orbit coupling", "program": "dft", "known_error": "In our tests on 11 semiconductors with no atom heavier than tellurium, r²SCAN's split-off energies were typically 5% under the measured ones (in Carrier and Wei, arXiv:cond-mat/0403409), while its gaps are usually too narrow, and its spin splittings have had only one test against measurement (Sakano et al., arXiv:1205.3005)."}, "notes": ["The bands, and so the gap, were made self-consistent with spin–orbit coupling, with no atom moved.", "The crystal has an inversion, which with time reversal keeps every level twofold, so no band's spins are split.", "Coordinates of k are in the reciprocal axes of the conventional cell."], "caution": "The crystal's structure or ground state is in some doubt; see the notes after the results.", "values": {"r²SCAN_gap_without_the_coupling_eV": 0.37, "r²SCAN_gap_with_the_coupling_eV": 0.37, "valence_top_at": "near k = (0.5, 0, −0.17)", "conduction_bottom_at": "near k = (0.04, 0, −0.5)", "valence_spin_splitting_meV": 0, "valence_spin_splitting_coefficient_α_eV_Å": 0, "conduction_spin_splitting_meV": 0, "conduction_spin_splitting_coefficient_α_eV_Å": 0}, "structure": {"cell": {"a": 6.271, "b": 7.111, "c": 15.048, "alpha": 90.41, "beta": 95.88, "gamma": 97.77}, "sites": [["C", "2i", 0.0431, 0.0372, 0.0406], ["C", "2i", 0.0538, 0.7013, 0.2413], ["C", "2i", 0.0783, 0.6401, 0.1561], ["C", "2i", 0.1019, 0.1919, 0.1977], ["C", "2i", 0.1045, 0.4222, 0.904], ["C", "2i", 0.1542, 0.3008, 0.7328], ["C", "2i", 0.3007, 0.1759, 0.1761], ["C", "2i", 0.3117, 0.4188, 0.878], ["C", "2i", 0.3363, 0.3599, 0.7921], ["C", "2i", 0.4486, 0.2506, 0.4096], ["H", "2i", 0.0672, 0.2546, 0.2594], ["H", "2i", 0.1947, 0.7507, 0.2877], ["H", "2i", 0.1935, 0.3727, 0.4427], ["H", "2i", 0.192, 0.0413, 0.407], ["H", "2i", 0.2363, 0.6402, 0.1334], ["H", "2i", 0.2525, 0.8219, 0.6009], ["H", "2i", 0.2585, 0.581, 0.5833], ["H", "2i", 0.4045, 0.527, 0.4066], ["H", "2i", 0.4496, 0.2239, 0.2177], ["H", "2i", 0.4467, 0.9646, 0.4113], ["H", "2i", 0.4519, 0.4665, 0.9251], ["H", "2i", 0.4952, 0.3596, 0.7702], ["O", "2i", 0.0626, 0.3321, 0.5623], ["O", "2i", 0.0966, 0.0165, 0.6193], ["O", "2i", 0.418, 0.2478, 0.616], ["N", "2i", 0.0943, 0.4899, 0.991], ["N", "2i", 0.3278, 0.3922, 0.4099], ["N", "2i", 0.3405, 0.7119, 0.599], ["N", "2i", 0.3565, 0.0725, 0.4146], ["S", "2i", 0.1151, 0.8954, 0.8785], ["S", "2i", 0.1848, 0.2188, 0.6247], ["S", "2i", 0.3211, 0.0679, 0.0743]], "relaxed_in": "r²SCAN+rVV10", "starting_structure": "a measured one from the Crystallography Open Database"}, "ground_state": {"method": "r²SCAN+rVV10", "program": "dft", "energy_above_hull_meV_per_atom": 206, "magnetic_order": "none"}, "notes_on_the_results": {"notes": ["Without the coupling, neither edge is a threefold level that lies clear of the other bands, so no split-off energy is given.", "The remaining notes are on the crystal's structure and ground state.", "In r²SCAN+rVV10, a gap as narrow as this crystal's is often half the real one, or less."]}, "run_times": {"this_property": ["r²SCAN single point, 2 runs (64 atoms): 6 s (16 k-points) and 16 s (60 k-points) on 16 vCPUs (AMD EPYC).", "r²SCAN single point with band energies, 2 runs (64 atoms, 40 k-points): 32 s (bands at 45 k-points) and 65 s (bands at 131 k-points) on 16 vCPUs (Intel Xeon).", "r²SCAN+SOC single point with band energies (64 atoms, 24 k-points, with a search for the band edges over many further k-points): 21 s on 16 vCPUs (AMD EPYC).", "Together these used 37 vCPU-minutes."]}}